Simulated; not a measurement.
{"formula": "C14H20N2O3S", "space_group": "P-1", "property": "relaxed structure and formation energy", "method": {"name": "r²SCAN+rVV10", "program": "dft", "known_error": "On molecular and organic crystals with hydrogen in our tests, none with a Hubbard U, it put 14 formation energies 0.1 eV per atom below their measured enthalpies, and made volumes 5% too small, on average. Its competing phases and elements may have used any of our builds. Put on one zero, their energies agreed within 0.13 meV per atom in nine of ten, but about one magnetic run in fifty ended in another state."}, "notes": ["The hull is built from a list of measured and predicted phases of these elements, in the same method. Most of those were relaxed by a learned potential and then loosely by DFT, which in a few left the potential's cell as it was.", "The formation energy leaves out zero-point energy, which matters with so much hydrogen.", "The cohesive energy is relative to free atoms, and not to free molecules.", "An organic compound can lie far above the hull and still keep, since its bonds change only over high barriers.", "The groups are judged by their atoms' distances, and leave out bonds to metals.", "A label such as C1 counts that element's sites, in the structure's order.", "The formation energy is relative to graphite, H₂ molecules, O₂ molecules, N₂ molecules and orthorhombic S₈.", "Our list of phases has no other structure of this formula, so none was compared.", "In a crystal of molecules, the gap in r²SCAN+rVV10 was typically 35 to 45% narrower than by G₀W₀ in our tests."], "structure": {"cell": {"a": 6.533, "b": 10.461, "c": 10.923, "alpha": 101.83, "beta": 101.16, "gamma": 92.02}, "sites": [["C", "2i", 0.0023, 0.3446, 0.4244], ["C", "2i", 0.0259, 0.1067, 0.4081], ["C", "2i", 0.0352, 0.2169, 0.3344], ["C", "2i", 0.0985, 0.7562, 0.198], ["C", "2i", 0.1365, 0.8119, 0.7864], ["C", "2i", 0.1158, 0.8581, 0.1359], ["C", "2i", 0.238, 0.7546, 0.3115], ["C", "2i", 0.2525, 0.2323, 0.304], ["C", "2i", 0.2715, 0.9607, 0.1875], ["C", "2i", 0.289, 0.1802, 0.1678], ["C", "2i", 0.397, 0.8543, 0.361], ["C", "2i", 0.4156, 0.9565, 0.2993], ["C", "2i", 0.44, 0.2204, 0.9879], ["C", "2i", 0.4438, 0.5024, 0.7682], ["H", "2i", -0.0216, 0.6766, 0.1566], ["H", "2i", 0.0129, 0.4286, 0.3811], ["H", "2i", 0.0093, 0.8611, 0.0474], ["H", "2i", 0.0256, 0.0096, 0.3485], ["H", "2i", 0.1183, 0.8877, 0.5551], ["H", "2i", 0.1306, 0.7369, 0.8422], ["H", "2i", 0.127, 0.9075, 0.8473], ["H", "2i", 0.1528, 0.6648, 0.5536], ["H", "2i", 0.1188, 0.3612, 0.5135], ["H", "2i", 0.156, 0.1205, 0.4902], ["H", "2i", 0.2251, 0.6747, 0.3594], ["H", "2i", 0.2883, 0.8124, 0.7585], ["H", "2i", 0.32, 0.1826, 0.9022], ["H", "2i", 0.3226, 0.5257, 0.8233], ["H", "2i", 0.4187, 0.5422, 0.6823], ["H", "2i", 0.4557, 0.3968, 0.7451], ["H", "2i", 0.4642, 0.8585, 0.9916], ["H", "2i", 0.4589, 0.9667, 0.6632], ["H", "2i", 0.507, 0.8516, 0.4483], ["H", "2i", 0.4641, 0.6995, 0.0276], ["O", "2i", 0.1562, 0.4407, 0.2133], ["O", "2i", 0.2781, 0.4737, 0.0195], ["O", "2i", 0.4072, 0.2769, 0.3852], ["N", "2i", 0.2908, 0.0584, 0.1194], ["N", "2i", 0.3449, 0.2683, 0.0985], ["S", "2i", 0.3128, 0.4282, 0.1364]], "relaxed_in": "r²SCAN+rVV10", "before_relaxation": {"source": "a measured one from the Crystallography Open Database", "space_group": "P-1", "cell": {"a": 6.808, "b": 10.768, "c": 11.112, "alpha": 102.64, "beta": 100.05, "gamma": 94.12}, "sites": [["C", "2i", 0.0189, 0.3411, 0.4272], ["C", "2i", 0.0341, 0.1085, 0.4088], ["C", "2i", 0.0476, 0.2156, 0.3381], ["C", "2i", 0.1066, 0.7627, 0.1965], ["C", "2i", 0.1161, 0.8147, 0.7802], ["C", "2i", 0.124, 0.8633, 0.1388], ["C", "2i", 0.2407, 0.7597, 0.3033], ["C", "2i", 0.2584, 0.2302, 0.3074], ["C", "2i", 0.2765, 0.9633, 0.1899], ["C", "2i", 0.2941, 0.1784, 0.1731], ["C", "2i", 0.395, 0.8563, 0.352], ["C", "2i", 0.415, 0.9582, 0.2956], ["C", "2i", 0.4354, 0.2176, 0.9925], ["C", "2i", 0.4416, 0.5086, 0.773], ["H", "2i", 0.0031, 0.6964, 0.1627], ["H", "2i", 0.0253, 0.4099, 0.3853], ["H", "2i", 0.0337, 0.864, 0.0659], ["H", "2i", 0.0438, 0.0278, 0.3539], ["H", "2i", 0.092, 0.8948, 0.5638], ["H", "2i", 0.1034, 0.7496, 0.826], ["H", "2i", 0.1025, 0.8963, 0.832], ["H", "2i", 0.1095, 0.6676, 0.5492], ["H", "2i", 0.1231, 0.3591, 0.501], ["H", "2i", 0.142, 0.1255, 0.4806], ["H", "2i", 0.2268, 0.6924, 0.3423], ["H", "2i", 0.2454, 0.8173, 0.757], ["H", "2i", 0.3319, 0.1742, 0.9225], ["H", "2i", 0.3421, 0.5294, 0.8234], ["H", "2i", 0.4108, 0.5398, 0.6981], ["H", "2i", 0.442, 0.4173, 0.7505], ["H", "2i", 0.4706, 0.8409, 0.988], ["H", "2i", 0.4788, 0.9772, 0.6714], ["H", "2i", 0.4871, 0.8536, 0.4235], ["H", "2i", 0.4962, 0.7115, 0.0287], ["O", "2i", 0.1798, 0.4345, 0.2221], ["O", "2i", 0.2839, 0.4616, 0.0276], ["O", "2i", 0.406, 0.2727, 0.387], ["N", "2i", 0.2988, 0.0608, 0.1244], ["N", "2i", 0.3444, 0.2651, 0.1029], ["S", "2i", 0.3219, 0.4199, 0.1413]]}}, "values": {"formation_energy_eV_per_atom": -0.195, "energy_above_hull_meV_per_atom": 197, "cohesive_energy_eV_per_atom": 4.59, "band_gap_eV": 3.08, "gap_is_direct": false, "least_direct_gap_eV": 3.09, "density_g_per_cm3": 1.38, "volume_Å3_per_atom": 8.93, "magnetic_order": "none", "covalent_groups_of_non_metals_per_formula_unit": {"C14H20N2O3S": 1}, "dimensions_of_bonding": 0, "is_polar": false, "nearest_neighbours_Å": {"C–H": 1.08, "C–O": 1.21, "C–N": 1.28, "C–C": 1.39, "O–S": 1.43}, "neighbours": {"C1, C2 and C5": "3 H at 1.09 Å and 1 C at 1.53 to 1.54 Å", "C3": "4 C (2 at 1.53 and 2 at 1.54 Å)", "C4, C6, C7, C11 and C12": "1 H at 1.08 Å and 2 C at 1.39 to 1.40 Å (C–C–C 120 to 121°)", "C8": "1 O at 1.21 Å and 2 C at 1.53 and 1.54 Å", "C9": "1 N at 1.40 Å and 2 C at 1.40 Å", "C10": "2 N at 1.28 and 1.39 Å (117° apart) and 1 C at 1.54 Å", "C13": "3 H at 1.09 Å and 1 N at 1.47 Å", "C14": "3 H at 1.09 Å and 1 S at 1.76 Å", "H1, H2, H3, H4, H5, H6, H7, H8, H9, H10, H11, H12, H13, H14, H15, H16, H17, H18, H19 and H20": "1 C at 1.08 to 1.09 Å", "O1 and O2": "1 S at 1.43 to 1.44 Å", "O3": "1 C at 1.21 Å", "N1": "2 C at 1.28 and 1.40 Å (123° apart)", "N2": "2 C at 1.39 and 1.47 Å (119° apart) and 1 S at 1.67 Å", "S": "2 O at 1.43 and 1.44 Å (120° apart), 1 N at 1.67 Å and 1 C at 1.76 Å"}, "lowest_mixture_of_other_formulas": [{"formula": "C", "share_of_atoms": 0.312}, {"formula": "(NH4)2S", "space_group": "Fm-3m", "share_of_atoms": 0.275, "formation_energy_eV_per_atom": -0.377, "structure_is_from": "OQMD"}, {"formula": "H2O", "space_group": "R-3", "share_of_atoms": 0.225, "formation_energy_eV_per_atom": -1.067, "structure_is_from": "the Materials Project"}, {"formula": "CH4", "space_group": "I-43m", "share_of_atoms": 0.188, "formation_energy_eV_per_atom": -0.258, "structure_is_from": "the Materials Project"}], "energy_above_that_mixture_meV_per_atom": 197}, "measured": ["Measured at an unlisted temperature: a = 6.808 Å, b = 10.768 Å, c = 11.112 Å, α = 102.64°, β = 100.05° and γ = 94.12° (Journal of the American Chemical Society, 2011; COD 4106898). The relaxed volume is 8.1% smaller. In the measured cell, the relaxed fractional coordinates put every atom but H within 0.20 Å of its measured place, and every H within 0.30 Å. A measured place of H is often rough, above all where it was found with X-rays, which hardly see H and put it too near the atom that it is bonded to."], "notes_on_the_results": {"notes": ["DFT reaches this structure both by itself and after a learned potential has taken the relaxation's first steps. No distortion of lower symmetry was looked for, except any that an order of spins or orbitals brings, so the crystal may be unstable against one.", "Its volume ends 8% smaller than in the measured structure from which it began. The calculation leaves out thermal and zero-point expansion.", "The strongest bonds, judged by their lengths, form separate C₁₄H₂₀O₃N₂S groups, and the shortest contact between those is H–H at 2.16 Å. Between atoms other than H it is O–O at 3.06 Å.", "No moments survive from a start with parallel spins.", "The band gap is indirect, from the zone-boundary point k = (0, 0.5, 0) to a point near k = (0.33, −0.11, 0.11). The least direct gap lies at a point near k = (0.2, −0.04, 0.07). Here k is in the reciprocal axes of the conventional cell."]}, "run_times": {"relaxation_and_ground_state": ["The learned potential PET-MAD, first guess at the structure, which DFT may not use (80 atoms): 51 s on 4 vCPUs (AMD EPYC).", "r²SCAN+rVV10 single point, 2 runs (80 atoms, spin-polarised): 39 s (16 k-points) and 42 s (18 k-points) on 16 vCPUs (Intel Xeon).", "r²SCAN+rVV10 relaxation, 3 runs (80 atoms): from 20 s (60 k-points, 2 steps) to 50 s (16 k-points, 14 steps) on 16 vCPUs (AMD EPYC), summing to 1.8 min.", "r²SCAN+rVV10 single point with band energies, 2 runs (80 atoms, 16 k-points): 19 s (bands at 45 k-points) and 80 s (bands at 95 k-points) on 16 vCPUs (AMD EPYC).", "Together these used 80 vCPU-minutes."]}}